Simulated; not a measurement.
{"formula": "Ca2Ni4ZnGa3", "space_group": "P-4m2", "property": "Bader charges", "method": {"name": "r²SCAN, with Bader's analysis of the density", "program": "our DFT code", "known_error": "In our tests on over 100 crystals, our DFT code's and VASP's mean charges of an element differed by 0.01 e in the median, and by about 0.3 e at most, in perchlorates, where our DFT code's match a calculation with all the electrons."}, "notes": ["Sites are numbered by element in the order of the structure's list, and are given only where an element's atoms differ by 0.05 e or more.", "A Bader charge is not an oxidation state: in a salt it's usually smaller, and in an alloy it also counts how the atoms share the space.", "Our own script averages the atoms' charges, and gives any maximum of the density on a bond between two like atoms of a non-metal or metalloid to those atoms.", "Electrons between the atoms, as in an electride, count as an atom's unless the density has a maximum there."], "caution": "The crystal's structure or ground state is in some doubt; see the notes after the results.", "structure": {"cell": {"a": 4.1, "c": 9.723}, "sites": [["Ca", "2g", 0, 0.5, 0.2467], ["Ni", "1a", 0, 0, 0], ["Ni", "1b", 0.5, 0.5, 0], ["Ni", "2g", 0, 0.5, 0.6321], ["Zn", "1c", 0.5, 0.5, 0.5], ["Ga", "1d", 0, 0, 0.5], ["Ga", "2g", 0, 0.5, 0.8761]], "relaxed_in": "r²SCAN", "starting_structure": "a calculated one from the Alexandria database"}, "values": {"mean_charges_e": {"Ca": 1.41, "Ni": -0.59, "Zn": -0.03, "Ga": -0.13}, "charges_of_unlike_sites_e": {"Ni1": -0.47, "Ni2": -0.48, "Ni3": -0.72, "Ga1": -0.06, "Ga2": -0.17}, "mean_basin_volumes_Å3": {"Ca": 13.3, "Ni": 17.1, "Zn": 15.8, "Ga": 17.6}}, "ground_state": {"method": "r²SCAN", "program": "our DFT code", "energy_above_hull_meV_per_atom": 62, "magnetic_order": "ferromagnetic", "kind_of_order_is_decided_in_this_method": false}, "notes_on_the_results": {"notes": ["The remaining notes are on the crystal's structure and ground state.", "The magnetic order is undecided, since the lowest states are too close to rank with confidence. DFT often gives a metal weak moments that the real one lacks, so this one's may not be real."]}, "run_times": {"this_property": ["Our DFT code, r²SCAN single point with Bader charges (10 atoms, 576 k-points, spin-polarised): 61 s on 16 vCPUs (AMD EPYC)."]}}